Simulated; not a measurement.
{"formula": "Rb3Ca2HgF9", "space_group": "P-3m1", "property": "effective masses", "method": {"name": "r²SCAN without spin–orbit coupling or phonons, as the bare bands' conductivity masses, averaged over each edge's carriers at 300 K", "program": "The DFT code and BoltzTraP2 26.3.1", "known_error": "We have no test on bands as narrow as its holes', whose masses depend strongly on the functional, and whose real carriers often hop as small polarons, while in our tests the electrons' masses of 12 semiconductors were 8% off HSE06's."}, "notes": ["A carrier's mass is the harmonic mean over directions.", "The distance to the next band is the least at one k-point, among the states within 0.1 eV of the edge.", "Spin–orbit coupling on its heavy atoms can change the masses markedly.", "The remaining notes are on the crystal's structure and ground state.", "The gap of a halide in r²SCAN is typically 25 to 35% too narrow, by our tests.", "With spin–orbit coupling a gap in r²SCAN is usually too narrow, so it needn't be nearer the real one than the gap without."], "structure": {"cell": {"a": 6.332, "c": 7.764}, "sites": [["Rb", "1a", 0, 0, 0], ["Rb", "2d", "1/3", "2/3", 0.3415], ["Ca", "2d", "1/3", "2/3", 0.8389], ["Hg", "1b", 0, 0, 0.5], ["F", "3e", 0.5, 0, 0], ["F", "6i", 0.1698, 0.8302, 0.6701]], "relaxed_in": "r²SCAN", "starting_structure": "a calculated one from the Alexandria database"}, "values": {"electron_mass_mₑ": 1.1, "electron_masses_by_direction_mₑ": {"in the ab plane": 1.1, "along c": 1.2}, "electron_density_of_states_mass_mₑ": 1.0, "effective_density_of_conduction_states_at_300_K_per_cm3": 2.6e+19, "conduction_bottom_at": "Γ", "distance_to_the_next_conduction_band_eV": 2.99, "hole_mass_mₑ": 14, "hole_masses_by_direction_mₑ": {"in the ab plane": 14, "along c": 17}, "hole_density_of_states_mass_mₑ": 25, "effective_density_of_valence_states_at_300_K_per_cm3": 3.1e+21, "valence_top_at": "A", "distance_to_the_next_valence_band_eV": 0.0}, "ground_state": {"method": "r²SCAN", "program": "dft", "energy_above_hull_meV_per_atom": 6, "magnetic_order": "none"}, "notes_on_the_results": {"notes": ["Two bands meet at the valence top, to within 5 meV."]}, "run_times": {"this_property": ["r²SCAN single point with band energies, 2 runs (15 atoms, 36 k-points): 14 s (bands at 31 k-points) and 17 s (bands at 30 k-points) on 4 vCPUs (Intel Xeon).", "r²SCAN single point with band energies, 3 runs (15 atoms, 36 k-points): from 7 s to 36 s (both of those: bands at 320 k-points) on 16 vCPUs, summing to 72 s.", "BoltzTraP2, band interpolation and Boltzmann transport (15 atoms, 3 bands, 205 irreducible k-points): 4 s on 4 vCPUs (Intel Xeon).", "Together these used 22 vCPU-minutes."]}}